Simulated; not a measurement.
{"series": "Ru(C2H5)(Cp)* → Ru(Cp)* + C2H5* (Cp is cyclopentadienyl, C5H5), on the clean faces of conductors", "what_changes": "the face", "about": "These values are gathered from the members' own records, and the series may have further members that aren't given here. A pair of members is compared in the methods that have both. The methods disagree on it if two put it in opposite orders, each by more than any stated margin, and it's otherwise too close to tell if one is within that margin. Signs are counted likewise. A percentage is null where the mean size is within the margin. Agreement between methods doesn't show that they're right.", "quantities": [{"quantity": "the reaction's energy, in eV", "methods_and_checks": ["Plane-wave PAW DFT. rev-vdW-DF2 made the structures and vibrations, from starts that learned potentials proposed, and r²SCAN+rVV10, optB88-vdW and RPBE are single points on those structures. optB88-vdW is close kin to rev-vdW-DF2, so their agreement shows little, and RPBE has no dispersion, so it binds large fragments too weakly. A star marks what is adsorbed. Each fragment is alone in its cell on a clean face, where a film that grows is crowded and rough. Energies are electronic, with no zero-point energy unless they say so. Against 9 binding energies of H, O and small molecules on Ru, Rh and Ir, derived from measurements, the mean absolute error was 0.33 eV (29% of the mean size) in rev-vdW-DF2, 0.49 (43%) in r²SCAN+rVV10, 0.33 (29%) in optB88-vdW and 0.29 (25%) in RPBE. In rev-vdW-DF2, all of them were too strong. RPBE's error is mostly that of NH₃ and two alkanes, which it binds too weakly or not at all. In rev-vdW-DF2, 7 differences between them of over 0.2 eV (0.61 on average) were 25% off, and 100% had the right sign. So rev-vdW-DF2 missed our pass mark (0.2 eV and 25%, with differences under 50% off and 85% right in sign). Trends between faces are barely tested. No measured case had a halogen, a precursor or a large ligand, or was on Mo or a compound. In all 26 whole reactions that were checked against tabulated enthalpies (of metal halides, carbonyls and RuO₄), all four methods put the way from the gaseous precursor to the film too far uphill, by a mean 1.6 to 1.9 eV a molecule (47% to 57% of the mean size). Their spread doesn't show this error, and how it's shared among the steps is unknown."], "members": [{"member": "Ru(0001)", "note": "Ru(C2H5)(Cp)* has a ring that lies on the slab, and holds its Ru by only one carbon, so it's well on the way to splitting.", "rev-vdW-DF2": -0.29, "r²SCAN+rVV10": -0.32, "optB88-vdW": -0.32, "RPBE": -0.66}, {"member": "Ru(10-11)", "note": "Ru(C2H5)(Cp)* has a ring that lies on the slab, and holds its Ru by only one carbon, so it's well on the way to splitting.", "rev-vdW-DF2": -0.45, "r²SCAN+rVV10": -0.47, "optB88-vdW": -0.48, "RPBE": -0.99}, {"member": "Ru(10-15)", "note": "Ru(C2H5)(Cp)* has a ring that lies on the slab, and holds its Ru by only one carbon, so it's well on the way to splitting. Ru(Cp)* has a ring that lies on the slab, and holds its Ru by only one carbon, so it's well on the way to splitting.", "rev-vdW-DF2": -0.64, "r²SCAN+rVV10": -0.69, "optB88-vdW": -0.62, "RPBE": -0.78}], "agreement": {"margin": 0.05, "all methods but RPBE": {"on_each_member's_sign": {"agree": 3, "disagree": 0}, "on_each_pair's_order": {"agree": 3, "disagree": 0}}, "all methods": {"on_each_member's_sign": {"agree": 3, "disagree": 0}, "on_each_pair's_order": {"agree": 2, "disagree": 1}}, "r²SCAN+rVV10 against rev-vdW-DF2": {"on_each_member's_sign": {"agree": 3, "disagree": 0}, "on_each_pair's_order": {"agree": 3, "disagree": 0}, "mean_difference": -0.0333, "mean_absolute_difference_as_percent_of_the_mean_size": 7.2, "mean_absolute_difference_in_changes_between_members_as_percent_of_their_mean_size": 8.6}, "optB88-vdW against rev-vdW-DF2": {"on_each_member's_sign": {"agree": 3, "disagree": 0}, "on_each_pair's_order": {"agree": 3, "disagree": 0}, "mean_difference": -0.0133, "mean_absolute_difference_as_percent_of_the_mean_size": 5.8, "mean_absolute_difference_in_changes_between_members_as_percent_of_their_mean_size": 14.3}, "RPBE against rev-vdW-DF2": {"on_each_member's_sign": {"agree": 3, "disagree": 0}, "on_each_pair's_order": {"agree": 2, "disagree": 1}, "mean_difference": -0.35, "mean_absolute_difference_as_percent_of_the_mean_size": 76.1, "mean_absolute_difference_in_changes_between_members_as_percent_of_their_mean_size": 114.3}}}, {"quantity": "the barrier, as the rise from the reactants to the highest of them, the top and the products, in eV", "methods_and_checks": ["Plane-wave PAW DFT. rev-vdW-DF2 made the structures and vibrations, from starts that learned potentials proposed, and r²SCAN+rVV10, optB88-vdW and RPBE are single points on those structures. optB88-vdW is close kin to rev-vdW-DF2, so their agreement shows little, and RPBE has no dispersion, so it binds large fragments too weakly. A star marks what is adsorbed. Each fragment is alone in its cell on a clean face, where a film that grows is crowded and rough. Energies are electronic, with no zero-point energy unless they say so. Against 15 barriers of small molecules on Ru, Rh, Ir and NiAl, derived from measurements (three are those of functionals that match molecular beams, one of them RPBE), the mean absolute error was 0.41 eV (46% of the mean size) in rev-vdW-DF2, 0.50 (55%) in r²SCAN+rVV10, 0.35 (39%) in optB88-vdW and 0.16 (18%) in RPBE. On average rev-vdW-DF2 put the 7 from the gas 0.56 eV (77%) too low, the 5 splittings on the surface 0.29 eV (31%) too low and the 3 recombinations 0.28 eV (22%) too high. In rev-vdW-DF2, 29 differences between them of over 0.2 eV (0.87 on average) were 58% off, and 86% had the right sign. So rev-vdW-DF2 missed our pass mark (0.2 eV and 25%, with differences under 50% off and 85% right in sign). RPBE met it. Trends between faces are barely tested. No measured case had a halogen, a precursor or a large ligand, or was on Mo or a silicide. In all 26 whole reactions that were checked against tabulated enthalpies (of metal halides, carbonyls and RuO₄), all four methods put the way from the gaseous precursor to the film too far uphill, by a mean 1.6 to 1.9 eV a molecule (47% to 57% of the mean size). Their spread doesn't show this error, and how it's shared among the steps is unknown."]}]}